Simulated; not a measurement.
{"formula": "LaPuCd2Sb2O2", "space_group": "P4mm", "property": "Mössbauer parameters", "of": {"nucleus": "121Sb"}, "method": {"name": "r²SCAN", "program": "dft", "known_error": "In our tests its isomer shifts missed 16 measured ones by 0.5 mm/s on average, and its quadrupole couplings missed 83 measured ones of various elements, three of them Sb's, by 10% in the median."}, "notes": ["The parameters are for atoms at rest. Velocities are for the γ ray of 37.13 keV. The coupling is eQVzz, for the ground level's tabulated quadrupole moment Q of −543 mb (Stone, IAEA, INDC(NDS)-0833, 2021). A site's number counts its element's sites in the structure's order.", "The hyperfine field rests on the calculated magnetic order, leaves out its orbital and dipolar parts, and isn't given as a value. At Sb in Pd₂MnSb it was 15% too large (Phys. Rev. C 13, OSTI 7362589).", "The isomer shift is against InSb, from the density at the nucleus by a straight line that is fitted to the measured shifts of 16 sites. In our tests that line put InSb itself at +0.47 mm/s, and not at zero. How well it ranks similar crystals hasn't been tested.", "Spin–orbit coupling is left out, which can move the gradients at and beside Pu and Sb. In our tests it moved some heavy elements' by next to nothing, and Bi's in Bi₂Se₃ by over half.", "The gradients are those of the magnetic state, whose order, uneven filling of the orbitals or slight distortion can give a site a gradient or an asymmetry that the structure's symmetry forbids.", "The remaining notes are on the crystal's structure and ground state.", "A partly filled 5f shell has several states in r²SCAN, and a calculation can end in one that is up to 0.1 eV per atom above the lowest, with another gap and another ranking of the magnetic orders.", "r²SCAN puts the filled 5f levels of plutonium too high and the empty ones too low, so the real gap may be much wider than r²SCAN's.", "The ground state's two gaps alone don't show whether spin–orbit coupling has inverted the bands.", "r²SCAN can choose the wrong magnetic order, or give one to a crystal that really has none."], "caution": "The crystal's structure or ground state is in some doubt; see the notes after the results.", "values": {"sites": {"Sb1": {"isomer_shift_mm_per_s": -0.01, "quadrupole_coupling_mm_per_s": -4.95, "Vzz_1e21_V_per_m2": 11.3, "asymmetry": 0.05, "Vzz_axis": "along c", "contact_hyperfine_field_T": null}, "Sb2": {"isomer_shift_mm_per_s": 0.47, "quadrupole_coupling_mm_per_s": -5.06, "Vzz_1e21_V_per_m2": 11.5, "asymmetry": 0.02, "Vzz_axis": "along c", "contact_hyperfine_field_T": null}}, "mean_isomer_shift_mm_per_s": 0.23}, "structure": {"cell": {"a": 4.322, "c": 9.72}, "sites": [["La", "1a", 0, 0, 0], ["Pu", "1b", 0.5, 0.5, 0.2192], ["Cd", "2c", 0.5, 0, 0.6127], ["Sb", "1a", 0, 0, 0.4149], ["Sb", "1b", 0.5, 0.5, 0.8152], ["O", "2c", 0.5, 0, 0.1182]], "relaxed_in": "r²SCAN", "starting_structure": "a calculated one from the Open Quantum Materials Database"}, "ground_state": {"method": "r²SCAN", "program": "dft", "energy_above_hull_meV_per_atom": 32, "magnetic_order": "antiferromagnetic"}, "notes_on_the_results": {"notes": ["At Sb1 the calculation gives a contact hyperfine field of zero.", "At Sb2 the calculation gives a contact hyperfine field of size 4.4 T.", "By Löwdin's projections, Sb1's valence shell holds 1.68 s and 4.25 p electrons, of which the p orbital along the axis of Vzz holds 1.37 electrons, and the two across it 1.44 each on average; Sb2's valence shell holds 1.70 s and 4.34 p electrons, of which the p orbital along the axis of Vzz holds 1.40 electrons, and the two across it 1.47 each on average. These counts move charge from anions to cations, so they compare only between sites with like neighbours, and to about 0.03 electron. In our tests an imbalance of under 0.2 electron followed the gradient poorly. In a few test crystals an s electron was worth about −19 mm/s of shift, and a p electron +1.", "The remaining notes are on the crystal's structure and ground state.", "The ground state's moments on plutonium are the spins alone, without the orbital moments that spin–orbit coupling brings. The real moments on plutonium, and their order, may be quite different, or they may vanish."]}, "run_times": {"this_property": ["r²SCAN single point with electric field gradients (16 atoms, 256 k-points, spin-polarised): 2.9 min on 16 vCPUs (Intel Xeon).", "r²SCAN single point (16 atoms, 256 k-points, spin-polarised): 5.0 min on 16 vCPUs (Intel Xeon).", "Together these used 2.1 vCPU-hours."]}}